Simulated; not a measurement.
{"property": "binding energies and charge levels of a defect pair", "host": "zinc-blende GaAs", "formula": "GaAs", "space_group": "F-43m", "defect": "B on a site of Ga next to Mg on a site of Ga", "symbol": "B_Ga–Mg_Ga", "method": "The defects' values and the gaps are calculated by DFT, and not measured. The main ones are the hybrid HSE06's, with r²SCAN's beside them where those were obtained. The program is the DFT code, a plane-wave PAW code, at 420 eV, with one mean-value k-point in each supercell. In every functional the cell is held at r²SCAN's lattice, and the host's sites and the distances between them are r²SCAN's. At each charge r²SCAN relaxed many starts in the small cell (sites, bonds made or broken, spins and random moves), and the best of those in the main cell. HSE06 then relaxed the best few at the charges that might be stable, with further starts where a carrier might settle on one atom. In the main cell the lowest states' energies add r²SCAN's change from that k-point to a 2×2×2 mesh. Charged cells have Kumagai and Oba's correction (Phys. Rev. B 89, 195205), by our own code, with the static permittivity. Band edges are the perfect crystal's in the same functional, a hybrid's from a coarse mesh plus r²SCAN's change to a fine one, and they aren't shifted to the measured gap. As a check of the size, r²SCAN's lowest structures were relaxed again in the large cell. There is no spin–orbit coupling, dispersion term or vibrational energy. Each run's spin is collinear and fixed. Open shells with no net spin were tried only on dangling bonds in a covalent crystal, or where some moments had turned over by themselves. Holes on separate anions were mostly tried only with parallel spins, so their net spin is undecided.", "known_error": "Against 60 measured levels of pairs, most of them in Si and none a deep one in an oxide, this method's HSE06 missed by 0.09 eV on average and by at most 0.42, so close levels or spins may be in the wrong order, and 14 of the 60 came out metastable or at or beyond a band's edge. Against 18 measured binding energies HSE06 missed by 0.21 eV on average and by at most 0.74, nearly always binding too strongly. Other functionals' values weren't checked against measurements. Levels in wide-gap oxides and nitrides are probably less sure, since they move with the share of exact exchange. The large cell moved about 95% of r²SCAN's levels and bindings by 0.09 eV or less, though it tends to move a layered host's further. Searching 61 defects again, with three times the random moves, found a lower state in HSE06 for 5 of them, by 0.2 to 0.5 eV, and at 7 of 183 stable charges.", "definitions": "The two parts are nearest neighbours of their kinds of site, and an interstitial lies beside its partner or on an atom beside it. A binding energy is the separate parts' energy less the pair's, so it's positive where they attract. At a fixed charge the parts share it in the cheapest way that their counted states allow, which may leave a hole (h⁺) or an electron (e⁻) to the crystal. At a given Fermi level each has its own stable charge, and electrons come and go at that level. A neutral defect is the lowest of its neutral state and its charged ones with their carriers given to the crystal, at the band's edge or self-trapped. Each charge has the lowest sites, shape and spin that were found for it, so a level may join states on unlike sites. Levels are thermodynamic. Stable charges, structures and unlabelled values are HSE06's. A level at or just beyond an edge is of a localised state, and may lie inside the real gap, above all where HSE06's is too narrow. Another functional's values are for the same charges, from its own valence band, and may lie outside its own gap. They're left out where no such state was obtained in it, or its lowest isn't counted. A state isn't counted if a carrier has over 30% of its weight spread on the far half of the atoms, so shallow, hydrogen-like levels are missing, and such a donor or acceptor shows as charged across the gap. Nor is one in which the host breaks down at an extreme charge, by joining its anions with more holes than the parts bring or by further atoms leaving their sites, though most that have a milder charge's shape do count, as do most pairs with v_O at +2. Such states weren't searched in full. A state's energy is its cell's less the perfect cell's, with its electrons exchanged at the valence band's top and no reservoir for its atoms. Its nearest atoms are in Å from its middle. An atom's moment is the spin in its share of the cell, which can be a neighbour's dangling bond's. A small v is a vacancy.", "notes_with_values_in_HSE06_unless_they_name_another_method": [], "band_gap_eV": {"HSE06": 1.35, "r2SCAN": 0.96}, "binding_energies": {"at_fixed_charge": [{"reaction": "B_Ga(0) + Mg_Ga(-1) → B_Ga–Mg_Ga(-1)", "binding_eV": {"HSE06": 0.06, "r2SCAN": 0.06, "r2SCAN_in_the_large_cell": 0.05}}], "by_fermi_level_in_HSE06": [{"fermi_level": "the valence band's top", "reaction": "B_Ga(0) + Mg_Ga(-1) → B_Ga–Mg_Ga(-1)", "binding_eV": {"HSE06": 0.06}}, {"fermi_level": "mid-gap", "reaction": "B_Ga(0) + Mg_Ga(-1) → B_Ga–Mg_Ga(-1)", "binding_eV": {"HSE06": 0.06}}, {"fermi_level": "the conduction band's bottom", "reaction": "B_Ga(0) + Mg_Ga(-1) → B_Ga–Mg_Ga(-1)", "binding_eV": {"HSE06": 0.06}}], "between_neutral_defects_in_HSE06": {"binding_eV": {"HSE06": 0.06}, "with_their_carriers_in_the_crystal": ["B_Ga–Mg_Ga(-1)", "Mg_Ga(-1)"]}, "further_apart_in_r2SCAN": {"charge": -1, "about": "Some pairings beyond nearest neighbours, on the nearest pair's kinds of site, each relaxed once at its spin, with no search. A negative energy means that it's bound more strongly.", "pairings": [{"sites_apart_Å": 5.67, "energy_above_the_nearest_pair_eV": {"r2SCAN": 0.06}}]}}, "stable_charges_in_HSE06": [-1], "charge_transition_levels": [], "parts_alone": {"B_Ga": {"stable_charges_in_HSE06": [0], "charge_transition_levels": []}, "Mg_Ga": {"stable_charges_in_HSE06": [-1], "charge_transition_levels": []}}, "states": [{"method": "HSE06, with r²SCAN's change to the finer mesh in its energy", "charge": -1, "stable_for_fermi_levels_eV": [0.0, 1.35], "net_spin_μB": 0, "structure": "One Mg lies on a 4-fold site of Ga, with 4 As at 2.54 to 2.57 Å. One B lies on a 4-fold site of Ga, with 4 As at 2.12 to 2.17 Å. Those two atoms are 3.98 Å apart.", "energy_eV": {"HSE06": 5489.185}, "of_which_Kumagai_Oba_correction_eV": 0.125, "nearest_atoms": ["Mg 1.41 1.41 0.00", "B -1.41 -1.41 0.00", "As -0.19 -0.18 1.23", "As -2.66 -2.65 1.22", "As -0.13 -2.61 -1.27", "As -2.62 -0.13 -1.27", "As 2.93 0.02 -1.48", "As 0.01 2.93 -1.48", "As 2.90 2.91 1.42"]}], "search": {"charges_tried": [-3, -2, -1, 0, 1], "r2SCAN_relaxations_in_the_small_cell": 227, "r2SCAN_relaxations_in_the_main_cell": 11, "HSE06_relaxations": 1}, "host_crystal": {"lattice": "relaxed in r²SCAN", "primitive_cell_Å": ["2.8335 -2.8335 0.0000", "-2.8335 0.0000 -2.8333", "2.8335 2.8335 0.0000"], "atoms_Å": ["Ga 0.0000 0.0000 0.0000", "As 1.4167 -1.4167 -1.4167"], "static_permittivity_in_r2SCAN_xx_yy_zz": [13.6, 13.6, 13.6], "supercells": {"small": {"atoms": 64, "nearest_image_Å": 11.3}, "main": {"atoms": 216, "nearest_image_Å": 17.0, "matrix": [[3, 6, 3], [3, 0, 3], [3, 0, -3]], "k_point": [0.23, -0.23, -0.25]}, "large": {"atoms": 440, "nearest_image_Å": 23.7}}}, "run_times": ["search of many r²SCAN relaxations, four at a time, in the small cell, 8 runs (64 atoms): 618 to 1,952 s each on 16 vCPUs (AMD EPYC).", "r²SCAN relaxation, in the main cell: 72 s on 32 vCPUs (AMD EPYC).", "r²SCAN relaxation, in the main cell, 12 runs: 6 to 19 s each on one H100.", "HSE06 band edges, in the primitive cell (2 atoms): 15 s on 32 vCPUs (AMD EPYC).", "r²SCAN band edges, in the primitive cell, 2 runs (2 atoms): 6 to 25 s each on 32 vCPUs (AMD EPYC).", "HSE06 relaxation, in the main cell, 2 runs: 16 to 20 s each on one H100.", "r²SCAN single point, in the main cell on 2×2×2 k-points: 273 s on 32 vCPUs (AMD EPYC).", "r²SCAN single point, in the main cell on 2×2×2 k-points, 6 runs: 10 to 11 s each on one H100.", "r²SCAN single point, in the main cell: 5 s on one H100.", "r²SCAN relaxation, in the large cell, 2 runs: 14 to 17 s each on one H100."]}